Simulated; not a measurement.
{"formula": "ZnSnP2", "space_group": "P-4m2", "property": "quasiparticle band gap", "method": {"name": "G₀W₀ from r²SCAN, without phonons or spin–orbit coupling, but for the values that name the coupling", "program": "dft", "known_error": "In our tests on 16 semiconductors with heavy atoms, none an oxide, G₀W₀ from r²SCAN missed the measured band gap by 0.2 eV on average without spin–orbit coupling, and by 0.13 with it."}, "notes": ["For the gap with spin–orbit coupling, each band edge is moved as the coupling moves it in r²SCAN.", "The DFT code gives the quasiparticle levels, and our own scripts extrapolate them in plane waves and k-points and interpolate them onto a denser mesh of k-points."], "structure": {"cell": {"a": 4.004, "c": 5.634}, "sites": [["Zn", "1a", 0, 0, 0], ["Sn", "1c", 0.5, 0.5, 0.5], ["P", "2g", 0, 0.5, 0.2269]], "relaxed_in": "r²SCAN", "starting_structure": "a calculated one from the Alexandria database"}, "values": {"band_gap_eV": 1.38, "gap_type": "indirect, but nearly direct", "valence_top_at": "Γ", "conduction_bottom_at": "R", "least_direct_gap_eV": 1.4, "least_direct_gap_at": "Γ", "numerical_error_eV": 0.07, "quasiparticle_weight_at_valence_top": 0.76, "quasiparticle_weight_at_conduction_bottom": 0.78, "gap_between_the_same_states_in_r²SCAN_eV": 0.86, "gap_between_the_same_states_with_bare_exchange_eV": 6.4, "band_gap_with_spin_orbit_eV": 1.36, "least_direct_gap_with_spin_orbit_eV": 1.38}, "measured": ["Measured on ZnSnP2 (I-42d): band gap 1.66 eV (298 K, direct).", "Measured on ZnSnP2 (chalcopyrite, I-42d): band gap 1.45 eV.", "Measured on ZnSnP2 (chalcopyrite, I-42d): band gap 1.45 eV (300 K, direct, undoped).", "Measured on ZnSnP2 (I-42d): band gap 1.45 eV (298 K).", "Measured on ZnSnP2 (chalcopyrite, I-42d): band gap 1.6 eV."], "ground_state": {"method": "r²SCAN", "program": "dft", "energy_above_hull_meV_per_atom": 0, "band_gap_eV": 0.86, "band_gap_with_spin_orbit_eV": 0.84, "magnetic_order": "none"}, "notes_on_the_results": {"notes": ["Other k-points, in another valley or along a flat band, lie so near an edge in energy that whether the gap is direct is too close to tell. Taken at face value, the conduction band is 0.02 eV higher at Γ than at R.", "On 108 k-points, with the screening and the empty bands cut off at 100 eV, G₀W₀'s gap is an unconverged 1.31 eV. Extrapolating the mesh, from 64 and 108 points, changes that by +0.06 eV. Extrapolating the basis, by runs with harder PAW files and cutoffs of up to 400 eV on a coarser mesh, and by a remainder that is fitted to higher cutoffs in small cells, changes it by +0.01 eV. The numerical error is about ±0.07 eV, mostly from the k-mesh.", "Spin–orbit coupling changes r²SCAN's gap by under 0.02 eV."]}, "run_times": {"this_property": ["G₀W₀@r²SCAN quasiparticle energies with their ground state, 6 runs (4 atoms): from 5 s (4 k-points, 223 bands, 100 eV screening cutoff) to 28 s (4 k-points, 1,666 bands, 400 eV screening cutoff) on 4 vCPUs, summing to 85 s.", "r²SCAN single point with band energies (4 atoms, 256 k-points, bands at 26 k-points): 7 s on 4 vCPUs (AMD EPYC).", "r²SCAN+SOC single point with band energies (4 atoms, 150 k-points, with a search for the band edges over many further k-points): 5 s on 16 vCPUs (AMD EPYC).", "Together these used 7.5 vCPU-minutes."]}}